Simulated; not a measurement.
{"formula": "Ta4W3", "space_group": "I4/mmm", "property": "orbital make-up of the electronic states", "method": {"name": "r²SCAN, with Löwdin's projections of the states", "program": "our DFT code", "known_error": "In our tests on 61 crystals, our DFT code and VASP agreed within 0.05 eV on a centre and 1 point on a share nine times in ten, but another choice of orbitals often changes a share by 10 to 60% of itself, and typically moves a centre by 0.1 eV, or by 0.3 for an early metal's d and 0.7 for a metal's p."}, "notes": ["Our DFT code projects the states on free atoms' orbitals, made orthogonal by Löwdin's method, and our own script averages over energy, so counts and shares are approximate.", "A shell's centre is the mean energy of the middle 80% of its filled states, over all its element's atoms, and its marks are the means around their 10% and 90% points. Its count includes its share of the bonds, so a formally empty shell has one too.", "Energies are from the Fermi level, and states are counted down to −17 eV. A shell may have gaps between its marks, so its centre is a mean and needn't be a level. Weight in a distant band can pull a mark far out, and the centre too.", "Densities of states are of both spins, and are converged to about 5%, except beside narrow peaks and in dips. Those at the Fermi level are averaged over about 0.1 eV, so beside a steep edge they take in its tail.", "The rest of the states lies in shells that aren't named, such as most elements' outer s, or in no orbital, as between the atoms. Most metals' empty p shells aren't projected on, so their neighbours' counts and shares take in part of that weight.", "These states are calculated without spin–orbit coupling, which would split Ta 5d and W 5d."], "structure": {"cell": {"a": 3.223, "c": 22.924}, "sites": [["Ta", "4e", 0, 0, 0.1454], ["Ta", "4e", 0, 0, 0.4304], ["W", "2a", 0, 0, 0], ["W", "4e", 0, 0, 0.2834]], "relaxed_in": "r²SCAN", "starting_structure": "a calculated one from the Alexandria database"}, "values": {"filled_shells": {"Ta 5d": {"electrons_per_atom": 4.0, "centre_eV": -1.96, "lower_mark_eV": -4.2, "upper_mark_eV": -0.4}, "W 5d": {"electrons_per_atom": 5.0, "centre_eV": -2.23, "lower_mark_eV": -4.3, "upper_mark_eV": -0.6}}, "states_at_the_fermi_level_per_eV_per_atom": 0.82, "mean_states_per_eV_per_atom_in_ranges_from_the_fermi_level": {"−1.5 to 0 eV": 1.26, "−0.3 to 0 eV": 0.98, "0 to 0.3 eV": 0.65, "0 to 1.5 eV": 0.4}, "shares_at_the_fermi_level_percent": {"Ta 5d": 51, "W 5d": 34, "the rest": 16}, "states_at_the_fermi_level_per_eV_per_atom_of_its_element": {"Ta 5d": 0.72, "W 5d": 0.64}}, "ground_state": {"method": "r²SCAN", "program": "our DFT code", "energy_above_hull_meV_per_atom": 20, "magnetic_order": "none"}, "notes_on_the_results": {"notes": ["Within 1.5 eV of the Fermi level the density of states, per eV and atom and averaged over about 0.1 eV, is highest (1.53) at −0.70 eV. It stays above half of that from −2.43 to +0.08 eV, which reaches beyond those 1.5 eV. Within 1.5 eV of the Fermi level it is lowest (0.25) at +1.25 eV."]}, "run_times": {"this_property": ["Our DFT code, r²SCAN single point with density of states (7 atoms, 11×11×11 k-mesh, 21×21×21 k-mesh for the density of states): 21 s on 16 vCPUs (AMD EPYC)."]}}